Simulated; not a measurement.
{"formula": "MgCuGe", "space_group": "P4/nmm", "property": "orbital make-up of the electronic states", "method": {"name": "r²SCAN, with Löwdin's projections of the states", "program": "our DFT code", "known_error": "In our tests on 61 crystals, our DFT code and VASP agreed within 0.05 eV on a centre and 1 point on a share nine times in ten, but another choice of orbitals often changes a share by 10 to 60% of itself, and typically moves a centre by 0.1 eV, or by 0.3 for an early metal's d and 0.7 for a metal's p."}, "notes": ["Our DFT code projects the states on free atoms' orbitals, made orthogonal by Löwdin's method, and our own script averages over energy, so counts and shares are approximate.", "A shell's centre is the mean energy of the middle 80% of its filled states, over all its element's atoms, and its marks are the means around their 10% and 90% points. Its count includes its share of the bonds, so a formally empty shell has one too.", "Energies are from the Fermi level, and states are counted down to −12 eV, or −17 for Ge 4s and Ge 4p. A shell may have gaps between its marks, so its centre is a mean and needn't be a level. Weight in a distant band can pull a mark far out, and the centre too.", "Densities of states are of both spins, and are converged to about 5%, except beside narrow peaks and in dips. Those at the Fermi level are averaged over about 0.1 eV, so beside a steep edge they take in its tail.", "The rest of the states lies in shells that aren't named, such as most elements' outer s, or in no orbital, as between the atoms. Most metals' empty p shells aren't projected on, so their neighbours' counts and shares take in part of that weight."], "structure": {"origin_choice": 2, "cell": {"a": 3.957, "c": 6.266}, "sites": [["Mg", "2c", 0.25, 0.25, 0.3223], ["Cu", "2a", 0.75, 0.25, 0], ["Ge", "2c", 0.25, 0.25, 0.7578]], "relaxed_in": "r²SCAN", "starting_structure": "a calculated one from the Alexandria database"}, "values": {"filled_shells": {"Cu 3d": {"electrons_per_atom": 9.7, "centre_eV": -3.52, "lower_mark_eV": -4.6, "upper_mark_eV": -2.4}, "Ge 4s": {"electrons_per_atom": 1.7, "centre_eV": -8.77, "lower_mark_eV": -10.5, "upper_mark_eV": -3.2}, "Ge 4p": {"electrons_per_atom": 3.9, "centre_eV": -2.99, "lower_mark_eV": -5.6, "upper_mark_eV": -0.6}}, "states_at_the_fermi_level_per_eV_per_atom": 0.28, "mean_states_per_eV_per_atom_in_ranges_from_the_fermi_level": {"−1.5 to 0 eV": 0.42, "−0.3 to 0 eV": 0.31, "0 to 0.3 eV": 0.26, "0 to 1.5 eV": 0.21}, "shares_at_the_fermi_level_percent": {"Ge 4p": 68, "Cu 3d": 15, "Ge 4s": 3, "the rest": 14}, "states_at_the_fermi_level_per_eV_per_atom_of_its_element": {"Cu 3d": 0.13, "Ge 4s": 0.025, "Ge 4p": 0.57}}, "ground_state": {"method": "r²SCAN", "program": "our DFT code", "energy_above_hull_meV_per_atom": 7, "magnetic_order": "none"}, "notes_on_the_results": {"notes": ["Within 1.5 eV of the Fermi level the density of states, per eV and atom and averaged over about 0.1 eV, is highest (0.58) at the lower end of that range. Within 1.5 eV of the Fermi level it is lowest (0.15) at the upper end of that range."]}, "run_times": {"this_property": ["Our DFT code, r²SCAN single point with density of states (6 atoms, 486 k-points, 3,179-point k-mesh for the density of states): 30 s on 4 vCPUs (AMD EPYC)."]}}